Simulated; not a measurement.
{"formula": "AgUF6", "space_group": "R-3", "property": "effective masses", "method": {"name": "r²SCAN+U without spin–orbit coupling or phonons, as the bare bands' conductivity masses, averaged over each edge's carriers at 300 K", "program": "The DFT code and BoltzTraP2 26.3.1"}, "notes": ["A carrier's mass is the harmonic mean over directions.", "The distance to the next band is the least at one k-point, among the states within 0.1 eV of the edge.", "A density-of-states mass is that of one band with both spins which would hold as many carriers.", "Spin–orbit coupling splits a degenerate valence top, and can make the holes' density-of-states mass lighter.", "The moments are held in their order, which a real crystal may have lost at 300 K. Another order, even of nearly the same energy, can halve or double a heavy mass.", "These masses can depend strongly on the U, and with the same U two codes differed by a quarter in one of our tests. Real carriers in such a crystal may hop as small polarons, which are left out.", "In reality an actinide's 5f bands are much changed by spin–orbit coupling and by correlation, which are left out, so the figures for any edge that is made of them are only a rough guide.", "Coordinates of k are in the reciprocal axes of the conventional cell.", "The remaining notes are on the crystal's structure and ground state.", "The ground state's moments on uranium are the spins alone, without the orbital moments that spin–orbit coupling brings. The real moments on uranium, and their order, may be quite different, or they may vanish.", "In our tests on UO₂, CeO₂ and CeF₃, the gap in r²SCAN+U was about 1 to 3 eV too narrow (against the measured gaps in Chen and Kaltsoyannis, J. Phys. Chem. C 126, 11426, 2022; Lukens et al., Chemical Science, 2023; and Itoh et al., Journal of Luminescence, 2009).", "With spin–orbit coupling a gap in r²SCAN+U is usually too narrow, so it needn't be nearer the real one than the gap without.", "r²SCAN+U can choose the wrong magnetic order, or give one to a crystal that really has none."], "caution": "Some of these results are doubtful; see the notes after them.", "values": {"electron_mass_mₑ": 6.8, "electron_masses_by_direction_mₑ": {"in the ab plane": 7.6, "along c": 5.6}, "electron_density_of_states_mass_mₑ": 3.2, "effective_density_of_conduction_states_at_300_K_per_cm3": 1.5e+20, "conduction_bottom_at": "zone-boundary point k = (0, 0, 1.5)", "distance_to_the_next_conduction_band_of_its_spin_eV": 0.07, "distance_to_the_conduction_bottom_of_the_other_spin_eV": 0.16, "hole_mass_mₑ": 12, "hole_masses_by_direction_mₑ": {"in the ab plane": 23, "along c": 6.3}, "hole_density_of_states_mass_mₑ": 19, "effective_density_of_valence_states_at_300_K_per_cm3": 2.1e+21, "valence_top_at": "zone-boundary point k = (0, 0, 1.5)", "distance_to_the_next_valence_band_of_its_spin_eV": 0.0, "distance_to_the_valence_top_of_the_other_spin_eV": 0.02}, "structure": {"cell": {"a": 5.336, "c": 17.185}, "sites": [["Ag", "3a", 0, 0, 0], ["U", "3b", 0, 0, 0.5], ["F", "18f", 0.0126, 0.3559, 0.2383]], "relaxed_in": "r²SCAN+U (U = 1 eV on uranium)", "starting_structure": "a calculated one from the Alexandria database"}, "ground_state": {"method": "r²SCAN+U", "program": "dft", "energy_above_hull_meV_per_atom": 9, "magnetic_order": "ferromagnetic", "kind_of_order_is_decided_in_this_method": false}, "notes_on_the_results": {"notes": ["Two bands of one spin meet at the valence top, to within 5 meV.", "The remaining notes are on the crystal's structure and ground state.", "The crystal lies 9 meV per atom above another structure of this formula, one from the Materials Project in space group P4_2/mcm.", "The magnetic order is undecided, since the lowest states are too close to rank with confidence.", "The gap depends on the order: in r²SCAN+U and on the same k-points, another state, with opposed spins and no net moment, has a gap that is 0.08 eV wider."], "on_the_method": {"known_error": "We have no test on magnets or on bands as narrow as its electrons' and holes', whose masses depend strongly on the functional and the U, and whose real carriers often hop as small polarons."}}, "run_times": {"this_property": ["r²SCAN+U single point with band energies, 4 runs (8 atoms, 392 k-points, spin-polarised): from 10 s (bands at 74 k-points) to 15 s (bands at 320 k-points) on 16 vCPUs (AMD EPYC), summing to 51 s.", "BoltzTraP2, band interpolation and Boltzmann transport (8 atoms, 14 bands, 333 irreducible k-points): 10 s on 4 vCPUs (Intel Xeon).", "Together these used 14 vCPU-minutes."]}}